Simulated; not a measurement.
{"formula": "C32H28CuN4O8", "space_group": "P-1", "property": "relaxed structure and formation energy", "method": {"name": "r²SCAN+rVV10", "program": "dft", "known_error": "On molecular and organic crystals with hydrogen in our tests, none with a Hubbard U, it put 14 formation energies 0.1 eV per atom below their measured enthalpies, and made volumes 5% too small, on average. Its competing phases and elements may have used any of our builds. Put on one zero, their energies agreed within 0.13 meV per atom in nine of ten, but about one magnetic run in fifty ended in another state."}, "notes": ["The hull is built from a list of measured and predicted phases of these elements, in the same method. Most of those were relaxed by a learned potential and then loosely by DFT, which in a few left the potential's cell as it was.", "In our tests the cohesive energies of 22 transition metals missed by 0.4 eV per atom on average, and a compound carries its elements' errors in proportion.", "The formation energy leaves out zero-point energy, which matters with so much hydrogen.", "The cohesive energy is relative to free atoms, and not to free molecules.", "An organic compound can lie far above the hull and still keep, since its bonds change only over high barriers.", "The groups are judged by their atoms' distances, and leave out bonds to metals.", "A label such as N1 counts that element's sites, in the structure's order.", "The formation energy is relative to N₂ molecules, H₂ molecules, fcc Cu, graphite and O₂ molecules.", "Our list of phases has no other structure of this formula, so none was compared.", "Without a U, the gap in r²SCAN+rVV10 of a compound with moments on an open d shell can be several times too narrow.", "r²SCAN+rVV10 can choose the wrong magnetic order, or give one to a crystal that really has none."], "caution": "Some of these results are doubtful; see the notes after them.", "structure": {"cell": {"a": 6.333, "b": 8.375, "c": 12.777, "alpha": 86.66, "beta": 89.1, "gamma": 84.16}, "sites": [["N", "2i", 0.1557, 0.9052, 0.1301], ["N", "2i", 0.2413, 0.9076, 0.912], ["H", "2i", -0.0231, 0.4593, 0.877], ["H", "2i", 0.0699, 0.3838, 0.2957], ["H", "2i", 0.0747, 0.427, 0.689], ["H", "2i", 0.1012, 0.6397, 0.876], ["H", "2i", 0.1239, 0.1891, 0.4317], ["H", "2i", 0.208, 0.4564, 0.4941], ["H", "2i", 0.2077, 0.6052, 0.6862], ["H", "2i", 0.2226, 0.8277, 0.3876], ["H", "2i", 0.2902, 0.2935, 0.1389], ["H", "2i", 0.383, 0.1047, 0.468], ["H", "2i", 0.395, 0.3902, 0.3979], ["H", "2i", 0.4637, 0.3669, 0.5315], ["H", "2i", 0.4488, 0.2892, 0.7292], ["H", "2i", 0.497, 0.1686, 0.3105], ["Cu", "1a", 0, 0, 0], ["C", "2i", 0.0837, 0.9138, 0.2312], ["C", "2i", 0.0794, 0.5435, 0.7227], ["C", "2i", 0.1093, 0.007, 0.7381], ["C", "2i", 0.1012, 0.5248, 0.8402], ["C", "2i", 0.171, 0.0185, 0.6247], ["C", "2i", 0.2385, 0.8344, 0.3032], ["C", "2i", 0.2565, 0.1988, 0.4836], ["C", "2i", 0.257, 0.9211, 0.8049], ["C", "2i", 0.3061, 0.3098, 0.9337], ["C", "2i", 0.3345, 0.3629, 0.4767], ["C", "2i", 0.3503, 0.8177, 0.136], ["C", "2i", 0.4048, 0.7758, 0.2441], ["C", "2i", 0.4255, 0.8207, 0.9453], ["C", "2i", 0.4426, 0.2242, 0.1433], ["C", "2i", 0.4534, 0.8391, 0.77], ["C", "2i", 0.4788, 0.778, 0.0496], ["O", "2i", 0.1479, 0.2712, 0.9797], ["O", "2i", 0.1822, 0.1712, 0.5907], ["O", "2i", 0.2138, 0.9048, 0.5707], ["O", "2i", 0.3058, 0.4359, 0.865]], "relaxed_in": "r²SCAN+rVV10", "before_relaxation": {"source": "a measured one from the Crystallography Open Database", "space_group": "P-1", "cell": {"a": 6.42, "b": 8.671, "c": 12.907, "alpha": 85.11, "beta": 88.22, "gamma": 83.69}, "sites": [["N", "2i", 0.153, 0.9056, 0.1292], ["N", "2i", 0.2414, 0.9133, 0.9118], ["H", "2i", 0.0102, 0.4806, 0.8841], ["H", "2i", 0.0374, 0.3954, 0.2809], ["H", "2i", 0.0827, 0.4381, 0.7125], ["H", "2i", 0.126, 0.6318, 0.871], ["H", "2i", 0.141, 0.1983, 0.438], ["H", "2i", 0.2042, 0.4382, 0.4852], ["H", "2i", 0.2058, 0.5852, 0.6989], ["H", "2i", 0.223, 0.83, 0.373], ["H", "2i", 0.318, 0.267, 0.137], ["H", "2i", 0.371, 0.1293, 0.467], ["H", "2i", 0.377, 0.3844, 0.4035], ["H", "2i", 0.4289, 0.3709, 0.522], ["H", "2i", 0.48, 0.278, 0.735], ["H", "2i", 0.5, 0.149, 0.296], ["Cu", "1a", 0, 0, 0], ["C", "2i", 0.0818, 0.9115, 0.23], ["C", "2i", 0.0909, 0.5401, 0.7347], ["C", "2i", 0.111, 0.0133, 0.7395], ["C", "2i", 0.1242, 0.5285, 0.8478], ["C", "2i", 0.1714, 0.0269, 0.6258], ["C", "2i", 0.2356, 0.8326, 0.3003], ["C", "2i", 0.2554, 0.2052, 0.4842], ["C", "2i", 0.2584, 0.9302, 0.8054], ["C", "2i", 0.3141, 0.3057, 0.9347], ["C", "2i", 0.3222, 0.3636, 0.4727], ["C", "2i", 0.3467, 0.8196, 0.1346], ["C", "2i", 0.3982, 0.7764, 0.2424], ["C", "2i", 0.4243, 0.8287, 0.9451], ["C", "2i", 0.4446, 0.21, 0.1436], ["C", "2i", 0.4549, 0.8527, 0.7711], ["C", "2i", 0.4741, 0.7839, 0.0486], ["O", "2i", 0.1549, 0.2667, 0.9757], ["O", "2i", 0.1875, 0.1754, 0.5924], ["O", "2i", 0.2071, 0.9194, 0.5719], ["O", "2i", 0.3229, 0.4352, 0.8718]]}}, "values": {"formation_energy_eV_per_atom": -0.21, "energy_above_hull_meV_per_atom": 224, "cohesive_energy_eV_per_atom": 5.12, "band_gap_eV": 1.71, "gap_is_direct": true, "least_direct_gap_eV": 1.71, "density_g_per_cm3": 1.63, "volume_Å3_per_atom": 9.22, "magnetic_order": "ferromagnetic", "kind_of_order_is_decided_in_this_method": false, "net_moment_μB_per_formula_unit": 1.0, "covalent_groups_of_non_metals_per_formula_unit": {"C32H28N4O8": 1}, "dimensions_of_bonding": 0, "is_polar": false, "nearest_neighbours_Å": {"H–C": 1.07, "C–O": 1.21, "C–C": 1.35, "N–C": 1.37, "N–Cu": 2.0}, "neighbours": {"N1 and N2": "2 C at 1.37 Å (106° apart) and 1 Cu at 2.00 to 2.03 Å", "H1, H2, H3, H4, H5, H6, H7, H8, H9, H10, H11, H12, H13 and H14": "1 C at 1.07 to 1.09 Å", "Cu": "4 N (2 at 2.00 and 2 at 2.03 Å) and 2 O at 2.54 Å", "C1, C8, C11 and C13": "1 N at 1.37 Å and 2 C at 1.39 to 1.44 Å", "C2 and C10": "3 H at 1.09 Å and 1 C at 1.50 to 1.51 Å", "C3 and C16": "3 C at 1.39 to 1.50 Å", "C4 and C7": "2 H at 1.09 Å (109° apart), 1 O at 1.45 to 1.46 Å and 1 C at 1.50 to 1.51 Å (O–C–C 107 to 109°)", "C5 and C9": "2 O at 1.21 to 1.33 Å (124° apart) and 1 C at 1.49 to 1.50 Å", "C6, C12, C14 and C15": "1 H at 1.07 to 1.08 Å and 2 C at 1.35 to 1.44 Å (C–C–C 106 to 107°)", "O1": "1 C at 1.22 Å and 1 Cu at 2.54 Å (C–O–Cu 130°)", "O2 and O4": "2 C at 1.33 to 1.46 Å (117° apart)", "O3": "1 C at 1.21 Å"}, "lowest_mixture_of_other_formulas": [{"formula": "C", "share_of_atoms": 0.438}, {"formula": "NH3·H2O", "space_group": "Pbca", "share_of_atoms": 0.384, "formation_energy_eV_per_atom": -0.675}, {"formula": "H2O", "space_group": "R-3", "share_of_atoms": 0.164, "formation_energy_eV_per_atom": -1.067, "structure_is_from": "the Materials Project"}, {"formula": "Cu", "share_of_atoms": 0.014}], "energy_above_that_mixture_meV_per_atom": 224}, "measured": ["Measured at an unlisted temperature: a = 6.420 Å, b = 8.671 Å, c = 12.907 Å, α = 85.11°, β = 88.22° and γ = 83.69° (Wang et al., New J. Chem., 2017; COD 7056142). The relaxed volume is 5.4% smaller. In the measured cell, the relaxed fractional coordinates put every atom but H within 0.19 Å of its measured place, and every H within 0.34 Å. A measured place of H is often rough, above all where it was found with X-rays, which hardly see H and put it too near the atom that it is bonded to."], "notes_on_the_results": {"notes": ["DFT reaches this structure both by itself and after a learned potential has taken the relaxation's first steps. No distortion of lower symmetry was looked for, except any that an order of spins or orbitals brings, so the crystal may be unstable against one.", "The lowest orders that were compared lie within 1 meV per magnetic atom of each other, so in this method the crystal would order only below about 10 K, if at all, unless other pairs of spins couple more strongly.", "Its volume ends 5% smaller than in the measured structure from which it began. The calculation leaves out thermal and zero-point expansion.", "The strongest bonds, judged by their lengths, form separate CuC₃₂O₈N₄H₂₈ groups, and the shortest contact between those is H–H at 2.18 Å. Between atoms other than H it is Cu–O at 2.54 Å.", "The magnetic order is undecided, since the lowest states are too close to rank with confidence.", "The band gap is direct, at the zone-boundary point k = (0.5, 0.5, 0.5). Both edges of the gap belong to the majority spin. The valence bands are as high at Γ, to within 0.01 eV. Here k is in the reciprocal axes of the conventional cell."]}, "run_times": {"relaxation_and_ground_state": ["The learned potential PET-MAD, first guess at the structure, which DFT may not use (73 atoms): 71 s on 4 vCPUs (AMD EPYC).", "r²SCAN+rVV10 single point, 16 runs: from 9 s (73 atoms, 12 k-points, spin-polarised, light settings) to 42 s (146 atoms, 8 k-points, spin-polarised, light settings) on 16 vCPUs, summing to 6.7 min.", "r²SCAN+rVV10 relaxation, 6 runs (spin-polarised): from 17 s (73 atoms, 18 k-points, 2 steps) to 2.4 min (73 atoms, 18 k-points, 15 steps) on 16 vCPUs, summing to 11 min.", "r²SCAN+rVV10 single point with band energies, 2 runs (73 atoms, 72 k-points, spin-polarised): 1.8 min (bands at 38 k-points) and 2.7 min (bands at 61 k-points) on 16 vCPUs (Intel Xeon).", "Together these used 5.9 vCPU-hours."]}}